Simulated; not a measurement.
{"formula": "C7H11MnN2O4P", "space_group": "P2_1", "property": "orbital make-up of the electronic states", "method": {"name": "r²SCAN+rVV10, with Löwdin's projections of the states", "program": "our DFT code", "known_error": "In our tests on 61 crystals, our DFT code and VASP agreed within 0.05 eV on a centre and 1 point on a share nine times in ten, but another choice of orbitals often changes a share by 10 to 60% of itself, and typically moves a centre by 0.1 eV, or by 0.3 for an early metal's d and 0.7 for a metal's p."}, "notes": ["Our DFT code projects the states on free atoms' orbitals, made orthogonal by Löwdin's method, and our own script averages over energy, so counts and shares are approximate.", "A shell's centre is the mean energy of the middle 80% of its filled states, over all its element's atoms, and its marks are the means around their 10% and 90% points. Its count includes its share of the bonds, so a formally empty shell has one too.", "Energies are from the valence-band top, and states are counted down to −12 eV. A shell may have gaps between its marks, so its centre is a mean and needn't be a level. Weight in a distant band can pull a mark far out, and the centre too.", "The shares of the highest filled and the lowest empty state are means over any states that are degenerate with them. Those within 0.3 eV can differ, since a flatter band nearby can outweigh that state.", "The rest of the states lies in shells that aren't named, such as most elements' outer s, or in no orbital, as between the atoms. Most metals' empty p shells aren't projected on, so their neighbours' counts and shares take in part of that weight.", "The remaining notes are on the crystal's structure and ground state.", "Without a U, the gap in r²SCAN+rVV10 of a compound with moments on an open d shell can be several times too narrow.", "r²SCAN+rVV10 can choose the wrong magnetic order, or give one to a crystal that really has none."], "caution": "Some of these results are doubtful; see the notes after them.", "structure": {"cell": {"a": 5.071, "b": 10.105, "c": 9.32, "beta": 90.96}, "sites": [["N", "2a", 0.0185, 0, 0.1892], ["N", "2a", 0.2252, 0.7262, 0.7182], ["H", "2a", 0.0498, 0.5936, 0.3987], ["H", "2a", 0.0177, 0.9752, 0.8705], ["H", "2a", 0.1228, 0.3099, 0.7424], ["H", "2a", 0.1616, 0.9868, 0.4063], ["H", "2a", 0.1709, 0.9521, 0.1411], ["H", "2a", 0.2775, 0.0517, 0.9056], ["H", "2a", 0.2872, 0.1173, 0.3001], ["H", "2a", 0.3385, 0.4464, 0.7179], ["H", "2a", 0.3576, 0.3846, 0.4984], ["H", "2a", 0.4087, 0.7408, 0.3165], ["H", "2a", 0.4914, 0.3696, 0.2458], ["Mn", "2a", 0.1377, 0.6698, 0.959], ["C", "2a", 0.0981, 0.6512, 0.6201], ["C", "2a", 0.1102, 0.0599, 0.3235], ["C", "2a", 0.1578, 0.6551, 0.475], ["C", "2a", 0.1936, 0.4031, 0.7897], ["C", "2a", 0.3579, 0.7381, 0.4293], ["C", "2a", 0.4109, 0.8097, 0.6728], ["C", "2a", 0.4854, 0.8175, 0.5305], ["P", "2a", 0.3621, 0.3774, 0.9609], ["O", "2a", 0.0948, 0.0637, 0.868], ["O", "2a", 0.1683, 0.3106, 0.0616], ["O", "2a", 0.3885, 0.7988, 0.0687], ["O", "2a", 0.4275, 0.5186, 0.0111]], "relaxed_in": "r²SCAN+rVV10", "starting_structure": "a measured one from the Crystallography Open Database"}, "values": {"filled_shells": {"N 2p": {"electrons_per_atom": 3.5, "centre_eV": -5.8, "lower_mark_eV": -9.7, "upper_mark_eV": -2.7}, "H 1s": {"electrons_per_atom": 0.6, "centre_eV": -7.36, "lower_mark_eV": -10.1, "upper_mark_eV": -4.2}, "Mn 3d": {"electrons_per_atom": 5.2, "centre_eV": -1.73, "lower_mark_eV": -4.6, "upper_mark_eV": -0.1}, "C 2p": {"electrons_per_atom": 2.7, "centre_eV": -6.56, "lower_mark_eV": -9.8, "upper_mark_eV": -3.2}, "P 3p": {"electrons_per_atom": 1.2, "centre_eV": -6.64, "lower_mark_eV": -8.5, "upper_mark_eV": -4.3}, "O 2p": {"electrons_per_atom": 5.1, "centre_eV": -4.78, "lower_mark_eV": -8.4, "upper_mark_eV": -2.5}}, "shares_within_0.3_eV_of_the_valence_band_top_percent": {"Mn 3d": 65, "O 2p": 18, "N 2p": 8, "H 1s": 1, "C 2p": 1, "P 3p": 1, "the rest": 6}, "shares_within_0.3_eV_of_the_conduction_band_bottom_percent": {"C 2p": 67, "N 2p": 24, "H 1s": 2, "Mn 3d": 1, "the rest": 6}, "shares_of_the_highest_filled_state_percent": {"Mn 3d": 64, "O 2p": 17, "N 2p": 9, "C 2p": 1, "H 1s": 1, "P 3p": 1, "the rest": 6}, "shares_of_the_lowest_empty_state_percent": {"C 2p": 66, "N 2p": 25, "Mn 3d": 1, "H 1s": 1, "the rest": 7}}, "ground_state": {"method": "r²SCAN+rVV10", "program": "our DFT code", "energy_above_hull_meV_per_atom": 150, "magnetic_order": "antiferromagnetic"}, "notes_on_the_results": {"notes": ["What a shell has below the lowest energy that is counted, as in the 2s bands of N, O and F, is left out, so its count can be short. That limit may run through a band here, so the marks and centres of H 1s may depend on it.", "The remaining notes are on the crystal's structure and ground state.", "Its volume ends 5% smaller than in the measured structure from which it began. The calculation leaves out thermal and zero-point expansion."]}, "run_times": {"this_property": ["Our DFT code, r²SCAN+rVV10 single point with density of states (52 atoms, 45 k-points, 396-point k-mesh for the density of states, spin-polarised): 9.0 min on 16 vCPUs (AMD EPYC)."]}}